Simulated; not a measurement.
{"formula": "RbYScBr6", "space_group": "P-31c", "property": "effective masses", "method": {"name": "r²SCAN+rVV10 without spin–orbit coupling or phonons, as the bare bands' conductivity masses, averaged over each edge's carriers at 300 K", "program": "The DFT code and BoltzTraP2 26.3.1"}, "notes": ["A carrier's mass is the harmonic mean over directions.", "The distance to the next band is the least at one k-point, among the states within 0.1 eV of the edge.", "A density-of-states mass is that of one band with both spins which would hold as many carriers.", "The moments are held in their order, which a real crystal may have lost at 300 K. Another order, even of nearly the same energy, can halve or double a heavy mass.", "Values are capped at 50 mₑ. A heavier mass is only rough, and the interpolation's noise can make it far too light.", "Coordinates of k are in the reciprocal axes of the conventional cell.", "The remaining notes are on the crystal's structure and ground state.", "Without a U, the gap in r²SCAN+rVV10 of a compound with moments on an open d shell can be several times too narrow.", "r²SCAN+rVV10 can choose the wrong magnetic order, or give one to a crystal that really has none."], "caution": "Some of these results are doubtful; see the notes after them.", "structure": {"cell": {"a": 7.115, "c": 14.871}, "sites": [["Rb", "2b", 0, 0, 0], ["Y", "2c", "1/3", "2/3", 0.25], ["Sc", "2d", "2/3", "1/3", 0.25], ["Br", "12i", 0.0055, 0.3719, 0.6413]], "relaxed_in": "r²SCAN+rVV10", "starting_structure": "a calculated one from the Alexandria database"}, "values": {"electron_mass_mₑ": 5.0, "electron_masses_by_direction_mₑ": {"in the ab plane": 3.4, "along c": "over 50"}, "electron_density_of_states_mass_mₑ": 6.9, "effective_density_of_conduction_states_at_300_K_per_cm3": 4.6e+20, "conduction_bottom_at": "near k = (0.63, −0.31, 0.21)", "distance_to_the_next_conduction_band_of_its_spin_eV": 0.0, "distance_to_the_conduction_bottom_of_the_other_spin_eV": 0.2, "hole_mass_mₑ": 7.9, "hole_masses_by_direction_mₑ": {"in the ab plane": 6.0, "along c": 23}, "hole_density_of_states_mass_mₑ": 4.5, "effective_density_of_valence_states_at_300_K_per_cm3": 2.4e+20, "valence_top_at": "Γ", "distance_to_the_next_valence_band_of_its_spin_eV": 0.0, "distance_to_the_valence_top_of_the_other_spin_eV": "over 3"}, "ground_state": {"method": "r²SCAN+rVV10", "program": "dft", "energy_above_hull_meV_per_atom": 59, "magnetic_order": "ferromagnetic", "kind_of_order_is_decided_in_this_method": false}, "notes_on_the_results": {"notes": ["Electrons, whose edge lies at a point near k = (0.63, −0.31, 0.21): 3.39 mₑ in the ab plane and 150 along c, with a harmonic mean of 5.03. Their density-of-states mass, that of one band with both spins which would hold as many carriers as all their valleys do, is 6.91 mₑ. Two bands of one spin meet at the edge, to within 5 meV. The other spin's edge lies about 0.20 eV higher.", "Holes, whose edge lies at Γ: 5.97 mₑ in the ab plane and 23.1 along c, with a harmonic mean of 7.93. Their density-of-states mass, that of one band with both spins which would hold as many carriers as all their valleys do, is 4.46 mₑ. At the edge's own wavevector, the next band of its spin lies 0.05 eV lower. Among the states within 0.1 eV of the edge, that vertical distance falls to zero. The other spin's edge lies about 4.37 eV lower.", "The gap of these bands, 0.35 eV, is well under HSE06's, 1.45, so their edges may be other states than the real ones, or have other shapes.", "A check of the slopes at some points suggests that the interpolation makes the holes about 8% too heavy.", "The remaining notes are on the crystal's structure and ground state.", "The magnetic order is undecided, since the lowest states are too close to rank with confidence. The spins lie 7.1 Å or more apart and hardly couple, so they would be paramagnetic at all but the lowest temperatures."], "on_the_method": {"known_error": "We have no test on magnets or on bands as narrow as its electrons' and holes', whose masses depend strongly on the functional, and whose real carriers often hop as small polarons."}}, "run_times": {"this_property": ["r²SCAN+rVV10 single point with band energies, 5 runs (18 atoms, 75 k-points, spin-polarised): from 20 s (bands at 1 k-point) to 2.6 min (bands at 320 k-points) on 16 vCPUs (Intel Xeon), summing to 6.0 min.", "BoltzTraP2, band interpolation and Boltzmann transport (18 atoms, 13 bands, 65 irreducible k-points): 5 s on 4 vCPUs (AMD EPYC).", "Together these used 97 vCPU-minutes."]}}